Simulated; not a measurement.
{"formula": "KLi2As", "space_group": "Pmmn", "property": "phonon spectrum", "method": {"name": "harmonic phonons by finite displacements in r²SCAN", "program": "The DFT code for the forces and phonopy 4.13 for the interpolation, with our own scripts for the force constants and sums", "known_error": "In our tests of r²SCAN on insulators without moments, the highest optical frequency at Γ, without any longitudinal shift, was typically 1.3% from the measured one (91 crystals) and the entropy at 298 K 1.2% (62), with nine in ten within about 6 and 4%, but one soft polar mode was 30% too low."}, "notes": ["The force constants are from frozen waves at 10 distinct wavevectors, on a superlattice that is at least 13 Å across.", "The LO–TO splitting is from Born charges and ε∞ found by perturbation theory with r²SCAN.", "The optical frequencies at Γ are without the shift of the longitudinal modes.", "The sums over the modes are given whether or not the crystal survives to each temperature, and leave out anharmonicity and thermal expansion.", "An instability between the calculated wavevectors could be missed, as could a weak one to a uniform strain.", "The Debye temperature is that of a Debye spectrum with the same mean frequency, and can lie far from the usual one, which rests on the sound waves.", "The dispersion's lines are in the reciprocal axes of the conventional cell, and run from Γ up to the wave that doubles the primitive cell. A point with * is interpolated, which is least sure for the lowest branches, and can make a real mode imaginary. At ζ = 0 the longitudinal modes have their shift for that direction.", "Wavevectors q are in the reciprocal axes of the conventional cell.", "The remaining notes are on the crystal's structure and ground state.", "The gap in r²SCAN is typically 20 to 30% too narrow, by our tests."], "structure": {"origin_choice": 2, "cell": {"a": 4.444, "b": 6.676, "c": 6.271}, "sites": [["K", "2a", 0.25, 0.25, 0.0989], ["Li", "4e", 0.25, 0.0546, 0.596], ["As", "2b", 0.25, 0.75, 0.3385]], "relaxed_in": "r²SCAN", "starting_structure": "a calculated one from the Materials Project"}, "values": {"has_imaginary_modes": false, "highest_frequency_cm-1": 469, "optical_frequencies_at_gamma_cm-1": [78, 78, 82, 102, 104, 104, 105, 126, 147, 209, 254, 270, 289, 310, 315, 317, 350, 426, 430, 443, 449], "highest_longitudinal_frequency_at_gamma_cm-1": 455, "frequencies_at_zone_boundary_cm-1": {"q = (0, 0, 1/2)": [45, 51, 58, 73, 75, 78, 86, 91, 111, 128, 147, 149, 202, 265, 270, 289, 302, 316, 318, 350, 425, 430, 443, 449], "q = (0, 1/2, 1/2)": [45, 45, 69, 69, 79, 79, 93, 93, 125, 125, 132, 132, 231, 231, 294, 294, 295, 295, 354, 354, 434, 434, 437, 437], "q = (0, 1/2, 0)": [53, 53, 68, 68, 93, 93, 95, 95, 96, 96, 129, 129, 238, 238, 294, 294, 298, 298, 351, 351, 437, 437, 439, 439], "q = (1/2, 1/2, 0)": [63, 63, 88, 88, 92, 92, 105, 105, 115, 115, 163, 163, 245, 245, 279, 279, 286, 286, 360, 360, 437, 437, 439, 439], "q = (1/2, 0, 0)": [73, 73, 89, 89, 92, 92, 105, 105, 121, 121, 159, 159, 227, 227, 283, 283, 291, 291, 370, 370, 401, 401, 463, 463], "q = (1/2, 1/2, 1/2)": [75, 75, 84, 84, 96, 96, 110, 110, 120, 120, 160, 160, 237, 237, 276, 276, 286, 286, 361, 361, 436, 436, 437, 437], "q = (1/2, 0, 1/2)": [82, 82, 84, 84, 89, 89, 112, 112, 121, 121, 157, 157, 231, 231, 281, 281, 283, 283, 374, 374, 402, 402, 465, 465]}, "dispersion_cm-1": {"(ζ, 0, 0)": {"ζ = 0": [0, 0, 0, 78, 82, 92, 102, 104, 104, 105, 126, 147, 209, 254, 270, 289, 310, 317, 350, 365, 426, 430, 443, 449], "ζ = 1/8*": [19, 32, 50, 80, 84, 93, 102, 103, 104, 108, 133, 146, 209, 252, 273, 289, 309, 313, 353, 361, 427, 429, 431, 458], "ζ = 1/4*": [39, 61, 76, 85, 91, 97, 100, 101, 104, 123, 142, 146, 211, 246, 279, 288, 302, 306, 355, 364, 404, 426, 444, 464], "ζ = 3/8*": [58, 79, 82, 88, 93, 98, 104, 104, 104, 134, 147, 156, 217, 237, 281, 287, 291, 299, 359, 382, 385, 417, 456, 465], "ζ = 1/2": [73, 73, 89, 89, 92, 92, 105, 105, 121, 121, 159, 159, 227, 227, 283, 283, 291, 291, 370, 370, 401, 401, 463, 463]}, "(0, ζ, 0)": {"ζ = 0": [0, 0, 0, 78, 78, 99, 102, 104, 104, 105, 126, 147, 209, 255, 270, 289, 310, 315, 350, 360, 426, 430, 443, 449], "ζ = 1/8*": [16, 21, 22, 77, 78, 94, 101, 103, 106, 109, 123, 146, 211, 255, 272, 289, 310, 314, 350, 359, 427, 431, 443, 448], "ζ = 1/4*": [31, 41, 41, 76, 80, 89, 98, 101, 105, 116, 116, 142, 218, 252, 277, 291, 307, 309, 350, 356, 430, 432, 442, 446], "ζ = 3/8*": [44, 53, 58, 73, 85, 89, 96, 98, 102, 105, 123, 136, 228, 247, 285, 294, 302, 303, 350, 353, 434, 435, 440, 443], "ζ = 1/2": [53, 53, 68, 68, 93, 93, 95, 95, 96, 96, 129, 129, 238, 238, 294, 294, 298, 298, 351, 351, 437, 437, 439, 439]}, "(0, 0, ζ)": {"ζ = 0": [0, 0, 0, 78, 78, 82, 102, 104, 105, 126, 143, 147, 209, 254, 270, 289, 313, 315, 317, 350, 426, 430, 443, 455], "ζ = 1/8*": [14, 16, 24, 75, 79, 81, 102, 103, 105, 126, 145, 147, 207, 256, 270, 289, 312, 315, 317, 350, 425, 430, 443, 454], "ζ = 1/4*": [28, 32, 46, 69, 79, 79, 98, 99, 107, 127, 147, 147, 205, 260, 270, 289, 308, 316, 318, 350, 425, 430, 443, 452], "ζ = 3/8*": [39, 45, 62, 65, 75, 79, 92, 94, 110, 128, 147, 149, 203, 264, 270, 289, 304, 316, 318, 350, 425, 430, 443, 450], "ζ = 1/2": [45, 51, 58, 73, 75, 78, 86, 91, 111, 128, 147, 149, 202, 265, 270, 289, 302, 316, 318, 350, 425, 430, 443, 449]}}, "density_of_states": {"bin_width_cm-1": 25, "percent_of_modes": [0, 2, 8, 18, 12, 7, 3, 0, 2, 5, 2, 13, 4, 1, 7, 1, 3, 8, 4]}, "mean_frequency_cm-1": 219, "mean_frequency_by_element_cm-1": {"K": 95, "Li": 332, "As": 118}, "debye_temperature_of_the_mean_frequency_K": 420, "widest_gap_cm-1": 39, "branch_groups": [{"branches": 12, "range_cm-1": [0, 163], "kinetic_energy_percent": {"K": 49, "As": 48}}, {"branches": 12, "range_cm-1": [202, 469], "kinetic_energy_percent": {"Li": 96}}], "zero_point_energy_meV_per_atom": 40.8, "vibrational_free_energy_meV_per_atom": {"50 K": 40, "100 K": 36, "200 K": 19, "298 K": -8, "600 K": -132, "1000 K": -354}, "vibrational_entropy_J_per_K_mol_atoms": {"50 K": 3.8, "100 K": 10.7, "200 K": 22.2, "298 K": 30.6, "600 K": 46.9, "1000 K": 59.4}, "isochoric_heat_capacity_J_per_K_mol_atoms": {"50 K": 7.0, "100 K": 13.2, "200 K": 19.7, "298 K": 22.2, "600 K": 24.2, "1000 K": 24.7}, "isochoric_specific_heat_at_298_K_J_per_g_K": 0.694, "mean_on_site_force_constant_N_per_m": {"K": 24, "Li": 48, "As": 76}, "rms_displacement_along_one_axis_at_298_K_Å": {"K": 0.167, "Li": 0.143, "As": 0.121}, "rms_displacement_along_one_axis_at_0_K_Å": {"K": 0.071, "Li": 0.092, "As": 0.049}, "rms_displacement_by_axis_at_298_K_Å": {"K": {"a": 0.181, "b": 0.168, "c": 0.152}, "Li": {"a": 0.123, "b": 0.145, "c": 0.16}, "As": {"a": 0.095, "b": 0.114, "c": 0.147}}}, "ground_state": {"method": "r²SCAN", "program": "dft", "energy_above_hull_meV_per_atom": 0, "magnetic_order": "none"}, "notes_on_the_results": {"notes": ["The zone's boundary is listed only where a wave doubles the cell. The softest mode there has 82% of its kinetic energy on As and 15% on Li, and moves the atoms mostly along a."]}, "run_times": {"this_property": ["r²SCAN single point, 9 runs (8 atoms, 128 k-points): 11 to 23 s each on 4 vCPUs (AMD EPYC), summing to 2.7 min.", "r²SCAN single point, 39 runs: from 8 s (16 atoms, 64 k-points) to 23 s (32 atoms, 32 k-points) on 16 vCPUs (AMD EPYC), summing to 9.7 min.", "r²SCAN DFPT permittivity and Born charges with their ground state (8 atoms, 128 k-points, further k-points of its own for the field's response): 19 s on 16 vCPUs (AMD EPYC).", "phonopy, phonon spectrum and thermal properties from given force constants (8 atoms): 2 s on 4 vCPUs (AMD EPYC).", "phonopy, phonon density of states from given force constants (8 atoms): 2 s on 4 vCPUs (AMD EPYC).", "phonopy, phonon dispersion from given force constants (8 atoms): 2 s on 4 vCPUs (AMD EPYC).", "Together these used 2.9 vCPU-hours."]}}